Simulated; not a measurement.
{"formula": "CuCrSe2", "space_group": "R3m", "property": "electronic permittivity and Born charges", "method": {"name": "HSE06 perturbation theory, with the ions held, on the structure from r²SCAN, in its magnetic order", "program": "dft", "known_error": "In our tests of HSE06 on 15 magnetic insulators, beside four in which it gave no value or didn't finish, the electronic permittivity was typically 6% from the measured one, and no crystal's mean error was much over 10%, except in two compounds of Eu, whose values were 20 and 51% too high."}, "notes": ["The indices and the reflectance, at normal incidence, hold well below the gap and above the vibrations, and the polarisability is by Clausius and Mossotti's relation. A single permittivity is a mean over directions, and the single index and the reflectance follow from the mean electronic permittivity. The principal indices are listed lowest first, and the birefringence is their spread.", "Tensors have x along a and y in the plane of a and b, and a Born tensor is that of the atom at its site's listed position, with a row for each direction of the field. An element's sites are numbered in the structure's order.", "The structure's stability wasn't tested in HSE06.", "The remaining notes are on the crystal's structure and ground state.", "r²SCAN can choose the wrong magnetic order, or give one to a crystal that really has none."], "caution": "Some of these results are doubtful; see the notes after them.", "values": {"electronic_permittivity": 10.7, "refractive_index": 3.27, "principal_refractive_indices": [3.164, 3.329, 3.329], "birefringence": 0.166, "reflectance_below_the_gap": 0.283, "electronic_polarisability_Å3_per_formula_unit": 13.9, "electronic_permittivity_tensor": [[11.1, 0, 0], [0, 11.1, 0], [0, 0, 10.0]], "born_charges_e": [{"site": "Cu", "mean": 0.87, "tensor": [[0.82, 0, 0], [0, 0.82, 0], [0, 0, 0.99]]}, {"site": "Cr", "mean": 2.16, "tensor": [[2.68, 0, 0], [0, 2.68, 0], [0, 0, 1.11]]}, {"site": "Se1", "mean": -1.99, "tensor": [[-2.22, 0, 0], [0, -2.22, 0], [0, 0, -1.51]]}, {"site": "Se2", "mean": -1.05, "tensor": [[-1.28, 0, 0], [0, -1.28, 0], [0, 0, -0.58]]}]}, "structure": {"cell": {"a": 3.725, "c": 19.067}, "sites": [["Cu", "3a", 0, 0, 0], ["Cr", "3a", 0, 0, 0.1434], ["Se", "3a", 0, 0, 0.397], ["Se", "3a", 0, 0, 0.8783]], "relaxed_in": "r²SCAN", "starting_structure": "a measured one from the Crystallography Open Database"}, "ground_state": {"method": "r²SCAN", "program": "dft", "energy_above_hull_meV_per_atom": 37, "magnetic_order": "antiferromagnetic"}, "notes_on_the_results": {"notes": ["Where the gap without exact exchange is narrow or closed, as it is here, HSE06's electronic permittivity can be far off.", "The remaining notes are on the crystal's structure and ground state.", "Learned potentials relaxed some other structures of this formula and put them higher, and DFT didn't calculate them, so one may still be lower.", "Without a U, the gap in r²SCAN of a compound with moments on an open d shell can be several times too narrow."]}, "run_times": {"this_property": ["HSE06 single point (8 atoms, 64 k-points, spin-polarised): 29 s on 16 vCPUs (AMD EPYC).", "HSE06 DFPT permittivity and Born charges with their ground state, 2 runs (8 atoms, spin-polarised): 22 min (64 k-points) and 1.7 h (256 k-points) on 32 vCPUs (AMD EPYC).", "PBEsol+U single point, 13 runs (8 atoms, spin-polarised): from 5 s (49 k-points, light settings) to 18 s (675 k-points) on 4 vCPUs (AMD EPYC), summing to 2.0 min.", "PBEsol+U search for the lowest filling of the orbitals, 2 runs (8 atoms, 16 k-points, spin-polarised, light settings): 4 to 7 s each on 4 vCPUs (AMD EPYC).", "PBEsol+U single point with band energies, 2 runs (8 atoms, 675 k-points, spin-polarised): 21 s (bands at 160 k-points) and 45 s (bands at 527 k-points) on 16 vCPUs (AMD EPYC).", "PBEsol+U single point with band energies (8 atoms, 675 k-points, bands at 18 k-points, spin-polarised): 20 s on 4 vCPUs (AMD EPYC).", "Together these used 68 vCPU-hours."]}}